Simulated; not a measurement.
{"film": "amorphous Si₄O₅N₂", "guest": "Cs", "charge": "+1", "method": "Plane-wave PAW DFT in our DFT code, at Γ, in fixed periodic cells with one added atom of the guest. Many starts were proposed by a learned potential, and r²SCAN found every structure here, with a cutoff of 330 eV, coarse grids and a held total spin. Energies are single points at those structures, with a free spin and the program's search for lower electronic states, in r²SCAN, r²SCAN+rVV10 and PBEsol at 570 eV, and in HSE06 and DD-PBE0 at 510 eV. (The cutoffs are smooth, and the program's warnings quote their upper ends, 10% higher.) Another method may prefer another site, spin or path than r²SCAN's. DD-PBE0 is PBE0 with 1/ε∞ of exact exchange, here 0.39. A full shell with a wide gap was tested for a magnetic state only in r²SCAN. There is no spin–orbit coupling, and no thermal or zero-point term. A cell's highest filled and lowest empty Kohn–Sham levels are given where they lie at the guest, shifted for its images, which can put them outside the gap.", "cells": "The film is modelled by 6 periodic cells, with no surface, which were chosen from 32 for a low energy, a wide gap and few dangling bonds. First learned NEP potentials quenched them from the melt at a median rate of about 4 K/ps and a chosen density, with springs against gas molecules, and the learned PET-MAD-S 1.6 annealed those. r²SCAN, in an earlier build of our DFT code, then aged each by keeping whichever of over 100 local disturbances lowered it, and r²SCAN+rVV10 relaxed it to zero stress. This record uses 2 of them.", "check_against_measurements": "This film and charge haven't been checked. In the method's main check, which it missed, singly charged ions' barriers in SiO₂ and As₂Se₃ were about a quarter too low. Six looser comparisons were from 56% too low to 31% too high, and four disputed or doubtful measurements were missed by factors of 2 to 9.", "known_errors": "Cells' barriers scatter by a median 21% of their mean. A missed chain leaves a barrier too high, and a missed site too low. Searched twice as hard from another seed, 11 barriers under 2.8 eV moved by a mean of 7% (37% at worst). Higher ones are usually too high: 11 moved by a mean of 12% (39% at worst), mostly downwards. The RPA, at r²SCAN's structures, differed from 113 full shells' barriers by a mean of 4%, and VASP's r²SCAN from 14 barriers by 1%. In cells four times as large, 9 barriers at charge +1 moved by a mean of 1.4%, and 3 other saddles weren't found again. Real films have rarer and deeper traps, and other defects, than a few small cells do.", "film_alone": {"atoms_in_a_cell": {"N": 20, "O": 50, "Si": 40}, "density_g_per_cm3": 2.5, "r²SCAN_permittivity_at_Γ_as_a_median_of_three_cells": {"static": 4.71, "optical": 2.55}, "gap_at_Γ_eV": {"r²SCAN": 4.7, "r²SCAN+rVV10": 4.6, "PBEsol": 4.09, "HSE06": 5.65, "DD-PBE0": 7.7}}, "definitions": "A cell's barrier is the highest top on the lowest chain of hops found that takes the guest from its lowest site to a site at least 10 Å away, and counts from the lowest site. The search, in r²SCAN, pulled the guest from the low sites in many directions, ran elastic bands between some of them, converged the saddles that mattered, and relaxed to both sides of each. The other methods were run only at the first site and r²SCAN's one or two highest tops, so they can miss their own highest. It's that atom's own barrier, with no field and no other defect. The charge is the whole cell's, and the barrier has no correction for its images. The film's strain energy is that of its atoms as they stand, with the guest taken away, over the untouched film. Its lasting change compares the last site with the first, each emptied and relaxed. Two of the film's atoms count as bonded up to 0.33 Å over their covalent radii's sum, unless both are Si, Ge, B or P and they share two or more N, O or C neighbours. A bond is listed as broken or made only if their distance also changes by over 0.5 Å, and a metal's contacts with metals, Si or Ge aren't listed.", "this_charge's_mean_energy_over_the_stablest_at_mid-gap_eV": {"r²SCAN": 0.0, "HSE06": 0.0}, "mean_barrier_eV": {"r²SCAN": 3.23, "r²SCAN+rVV10": 3.18, "PBEsol": 2.81, "HSE06": 3.2, "DD-PBE0": 3.19}, "methods_spread_percent_of_r²SCAN's": 13, "methods_agree_on_the_cells'_order": true, "rates": {"about": "log₁₀ of the rate a second of such a move, from each method's mean barrier, with an assumed prefactor of 10¹³ a second, no field, and the film and the charge unchanged. An error of 0.2 eV is 1.5 powers of ten at 400 °C.", "100 °C": {"r²SCAN": -30.6, "r²SCAN+rVV10": -29.9, "PBEsol": -25.0, "HSE06": -30.2, "DD-PBE0": -30.1, "r²SCAN's_slowest_and_fastest_cells": [-47.6, -13.7]}, "400 °C": {"r²SCAN": -11.2, "r²SCAN+rVV10": -10.8, "PBEsol": -8.0, "HSE06": -11.0, "DD-PBE0": -10.9, "r²SCAN's_slowest_and_fastest_cells": [-20.6, -1.8]}}, "by_cell": {"cell 1": {"search": "195 pulls and 2 bands met 9 sites and 3 converged saddles, in 4,190 force calls, until nothing was left to try.", "barrier_eV": {"r²SCAN": 1.98, "r²SCAN+rVV10": 1.92, "PBEsol": 1.69, "HSE06": 1.98, "DD-PBE0": 1.91}, "r²SCAN": {"lowest_site": {"film's_bonds_changed": "none", "neighbours_Å": "O 3.12, O 3.20, O 3.23, O 3.31, O 3.31, O 3.37, O 3.44, O 3.64", "guest's_Bader_charge_e": 0.93, "cell's_moment_μB": 0, "film's_strain_energy_eV": 0.17, "atoms_within_3.6_Å_of_the_guest_xyz": "O 0.82 1.01 2.84; O -1.02 2.31 -1.96; O 2.28 -2.29 0.10; O -1.71 -2.02 -1.97; O 1.67 2.67 1.01; O 3.25 0.00 -0.89; O -1.81 -2.56 1.41"}, "highest_top": {"distance_from_the_lowest_site_Å": 11.3, "film's_bonds_changed_since_then": "none", "neighbours_Å": "O 2.64, O 2.85, O 2.86, N 2.87, O 3.08, N 3.19, O 3.20, O 3.63", "guest's_Bader_charge_e": 0.87, "cell's_moment_μB": 0, "film's_strain_energy_eV": 0.66, "atoms_within_3.6_Å_of_the_guest_xyz": "O 0.82 -1.99 1.53; O 0.77 1.05 -2.53; O 1.69 -1.32 -1.89; N -0.83 2.54 -1.04; O -1.73 2.02 1.55; Si 0.20 -1.26 2.87; N -1.26 -0.28 2.92; O -1.95 -2.50 -0.38; Si -2.19 2.41 0.03; Si -0.67 1.83 -2.61; Si 1.22 -0.37 -3.11; O -3.14 1.28 -0.60; O -1.76 0.70 -2.90; O 1.36 -0.21 3.27"}, "hops": [{"top_eV": 0.7, "neighbours_at_the_top_Å": "N 2.83, O 2.92, O 2.94, N 2.96, O 2.98, N 3.27", "next_site_eV": 0.41, "neighbours_there_Å": "O 2.80, N 2.88, O 2.98, N 3.10, N 3.13, O 3.28, N 3.30, O 3.35, O 3.44", "guest_moves_Å": 5.5, "film's_largest_move_Å": 0.1, "lesser_sites_passed": 1}, {"top_eV": 1.3, "neighbours_at_the_top_Å": "O 2.77, O 2.77, O 2.86, N 2.86, O 3.03, O 3.05, O 3.29, N 3.73", "next_site_eV": 0.53, "neighbours_there_Å": "O 2.81, O 2.86, O 2.91, O 3.09, O 3.09, O 3.21, O 3.22, O 3.32, N 3.34, O 3.42", "guest_moves_Å": 5.5, "film's_largest_move_Å": 0.2}, {"top_eV": 1.98, "neighbours_at_the_top_Å": "O 2.64, O 2.85, O 2.86, N 2.87, O 3.08, N 3.19, O 3.20, O 3.63", "next_site_eV": 1.72, "neighbours_there_Å": "O 2.75, O 2.91, O 3.01, O 3.02, O 3.03, O 3.08, N 3.09, O 3.17, O 3.26, N 3.28, O 3.31, O 3.41", "guest_moves_Å": 3.3, "film's_largest_move_Å": 0.6}], "film's_bonds_changed_at_the_end": "none", "lasting_change_in_the_film_eV": 0.0}}, "cell 2": {"search": "9 paths that a learned potential proposed, 330 pulls and 9 bands met 18 sites and 17 converged saddles, in 10,888 force calls, until nothing was left to try.", "barrier_eV": {"r²SCAN": 4.49, "r²SCAN+rVV10": 4.44, "PBEsol": 3.93, "HSE06": 4.42, "DD-PBE0": 4.47}, "r²SCAN": {"lowest_site": {"film's_bonds_changed": "none", "neighbours_Å": "O 2.79, O 2.82, O 3.02, O 3.08, O 3.15, O 3.21, N 3.26, O 3.40, O 3.65", "guest's_Bader_charge_e": 0.91, "cell's_moment_μB": 0, "film's_strain_energy_eV": 0.25, "atoms_within_3.6_Å_of_the_guest_xyz": "O -0.20 0.61 -2.71; O 0.48 0.51 2.73; O -1.30 -2.72 0.03; O 1.98 -1.34 1.94; O 1.23 2.43 -1.57; O 1.21 -2.88 -0.73; N -1.96 1.59 2.06; O -2.00 -1.11 -2.51"}, "highest_top": {"distance_from_the_lowest_site_Å": 4.9, "film's_bonds_changed_since_then": "none", "neighbours_Å": "O 2.55, O 2.64, O 2.67, O 2.78, N 2.82, O 2.93, O 3.26", "guest's_Bader_charge_e": 0.84, "cell's_moment_μB": 0, "film's_strain_energy_eV": 2.2, "atoms_within_3.6_Å_of_the_guest_xyz": "O -0.99 2.28 0.59; O 2.63 -0.04 -0.18; O -2.61 0.12 0.52; O 1.67 -2.11 0.68; N 0.31 -1.90 -2.06; O -1.90 1.53 -1.62; Si -2.41 1.70 -0.06; Si 2.59 -0.87 1.25; Si 1.10 -2.78 -0.76; O -0.47 -0.72 3.15; N 2.10 0.08 2.65; O -0.06 1.86 2.96; Si -1.96 0.50 -2.87; Si 0.62 0.48 3.47; Si -0.44 3.02 1.91"}, "hops": [{"top_eV": 4.49, "neighbours_at_the_top_Å": "O 2.55, O 2.64, O 2.67, O 2.78, N 2.82, O 2.93, O 3.26", "next_site_eV": 1.27, "neighbours_there_Å": "O 2.76, O 2.79, O 2.84, O 2.94, N 2.98, O 3.00, N 3.06, O 3.13, O 3.17, O 3.43", "guest_moves_Å": 7.7, "film's_largest_move_Å": 0.2}, {"top_eV": 4.01, "neighbours_at_the_top_Å": "O 2.63, O 2.64, O 2.67, O 2.77, Si 2.80, O 2.90, O 2.98, O 3.12", "next_site_eV": 0.0, "neighbours_there_Å": "O 2.79, O 2.82, O 3.02, O 3.08, O 3.15, O 3.21, N 3.26, O 3.40, O 3.65", "guest_moves_Å": 5.7, "film's_largest_move_Å": 0.2}], "film's_bonds_changed_at_the_end": "none", "lasting_change_in_the_film_eV": 0.0}}}, "doubts": ["Some of these results are doubtful; see the notes after them."], "notes_on_the_results": {"doubts": ["In cell 1 a clearly lower chain goes 9.5 Å, so the barrier depends much on the distance that is asked."]}, "run_times": ["further relaxations at one charge, in r²SCAN at the searches' cutoff, in our DFT code, 2 runs (111 atoms): 46 to 59 s each on one H100.", "a stretch of the search for hops, in r²SCAN at the searches' cutoff, in our DFT code, 4 runs (111 atoms): 283 to 457 s each on one H100.", "single points in r²SCAN, with the search for lower states, in our DFT code, 4 runs (110 to 111 atoms): 80 to 267 s each on 8 vCPUs (AMD EPYC 9755).", "single points in r²SCAN, then r²SCAN+rVV10, then PBEsol, with the search for lower states, in our DFT code, 4 runs (111 atoms): 97 to 116 s each on 8 vCPUs (AMD EPYC 9755).", "single points in HSE06, then DD-PBE0, with the search for lower states, in our DFT code, 4 runs (111 atoms): 14 to 19 s each on one H100.", "relaxations of the film with the guest taken out, in r²SCAN at the searches' cutoff, in our DFT code, 2 runs (110 atoms): 116 to 159 s each on 4 vCPUs (AMD EPYC 9755).", "searches for saddles and their ends with a learned potential, and not DFT, 2 runs (111 atoms): 324 to 354 s each on one shared H100.", "saddles from proposed paths, in r²SCAN at the searches' cutoff, in our DFT code (111 atoms): 110 s on one H100."]}